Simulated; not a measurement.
{"formula": "K4Ru2OBr10", "space_group": "I4/mmm", "property": "spin–orbit splittings at the band edges", "method": {"name": "r²SCAN with spin–orbit coupling", "program": "dft", "known_error": "In our tests on 11 semiconductors with no atom heavier than tellurium, r²SCAN's split-off energies were typically 5% under the measured ones (in Carrier and Wei, arXiv:cond-mat/0403409), while its gaps are usually too narrow, and its spin splittings have had only one test against measurement (Sakano et al., arXiv:1205.3005)."}, "notes": ["The bands, and so the gap, were made self-consistent with spin–orbit coupling, with no atom moved.", "The crystal has an inversion, which with time reversal keeps every level twofold, so no band's spins are split.", "Coordinates of k are in the reciprocal axes of the conventional cell."], "caution": "The crystal's structure or ground state is in some doubt; see the notes after the results.", "values": {"r²SCAN_gap_without_the_coupling_eV": 0.76, "r²SCAN_gap_with_the_coupling_eV": 0.67, "valence_top_at": "zone-boundary point k = (0.5, 0.5, 0)", "conduction_bottom_at": "near k = (0.4, 0, 0.99)", "valence_spin_splitting_meV": 0, "valence_spin_splitting_coefficient_α_eV_Å": 0, "conduction_spin_splitting_meV": 0, "conduction_spin_splitting_coefficient_α_eV_Å": 0}, "structure": {"cell": {"a": 7.461, "c": 17.485}, "sites": [["K", "4c", 0, 0.5, 0], ["K", "4d", 0, 0.5, 0.25], ["Ru", "4e", 0, 0, 0.1022], ["O", "2a", 0, 0, 0], ["Br", "4e", 0, 0, 0.2444], ["Br", "16m", 0.2395, 0.2395, 0.1125]], "relaxed_in": "r²SCAN+rVV10", "starting_structure": "a guess, made by putting other elements into another crystal's structure, and relaxing or resizing it with learned potentials"}, "ground_state": {"method": "r²SCAN+rVV10", "program": "dft", "energy_above_hull_meV_per_atom": 2, "magnetic_order": "none"}, "notes_on_the_results": {"notes": ["Without the coupling, neither edge is a threefold level that lies clear of the other bands, so no split-off energy is given.", "The remaining notes are on the crystal's structure and ground state.", "At its size, the gap in r²SCAN+rVV10 is typically 20 to 40% too narrow, by our tests, and can be under half the real one."]}, "run_times": {"this_property": ["r²SCAN single point, 2 runs (17 atoms): 10 s (3×3×3 k-mesh) and 11 s (75 k-points) on 4 vCPUs (Intel Xeon).", "r²SCAN single point with band energies, 2 runs (17 atoms, 75 k-points): 10 s (bands at 25 k-points) and 20 s (bands at 52 k-points) on 16 vCPUs (Intel Xeon).", "r²SCAN single point with band energies (17 atoms, 75 k-points, bands at 10 k-points): 12 s on 4 vCPUs (Intel Xeon).", "r²SCAN+SOC single point with band energies (17 atoms, 32 k-points, with a search for the band edges over many further k-points): 28 s on 16 vCPUs (Intel Xeon).", "Together these used 18 vCPU-minutes."]}}